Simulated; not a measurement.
{"formula": "Ba2MgAg4In3", "space_group": "P-4m2", "property": "orbital make-up of the electronic states", "method": {"name": "r²SCAN, with Löwdin's projections of the states", "program": "our DFT code", "known_error": "In our tests on 61 crystals, our DFT code and VASP agreed within 0.05 eV on a centre and 1 point on a share nine times in ten, but another choice of orbitals often changes a share by 10 to 60% of itself, and typically moves a centre by 0.1 eV, or by 0.3 for an early metal's d and 0.7 for a metal's p."}, "notes": ["Our DFT code projects the states on free atoms' orbitals, made orthogonal by Löwdin's method, and our own script averages over energy, so counts and shares are approximate.", "A shell's centre is the mean energy of the middle 80% of its filled states, over all its element's atoms, and its marks are the means around their 10% and 90% points. Its count includes its share of the bonds, so a formally empty shell has one too.", "Energies are from the Fermi level, and states are counted down to −12 eV, or −17 for Ba 5p, In 5s and In 5p. A shell may have gaps between its marks, so its centre is a mean and needn't be a level. Weight in a distant band can pull a mark far out, and the centre too.", "Densities of states are of both spins, and are converged to about 5%, except beside narrow peaks and in dips. Those at the Fermi level are averaged over about 0.1 eV, so beside a steep edge they take in its tail.", "The rest of the states lies in shells that aren't named, such as most elements' outer s, or in no orbital, as between the atoms. Most metals' empty p shells aren't projected on, so their neighbours' counts and shares take in part of that weight.", "The empty d shell of Ba is projected on for the shares, and not for the counts.", "The d shell of Ba is wide enough to take in part of the neighbours' states, so its weight at the Fermi level can be too high.", "These states are calculated without spin–orbit coupling, which would split Ba 5p and In 5p."], "structure": {"cell": {"a": 4.891, "c": 11.252}, "sites": [["Ba", "2g", 0, 0.5, 0.2573], ["Mg", "1a", 0, 0, 0], ["Ag", "1c", 0.5, 0.5, 0.5], ["Ag", "1d", 0, 0, 0.5], ["Ag", "2g", 0, 0.5, 0.8726], ["In", "1b", 0.5, 0.5, 0], ["In", "2g", 0, 0.5, 0.6226]], "relaxed_in": "r²SCAN", "starting_structure": "a calculated one from the Alexandria database"}, "values": {"filled_shells": {"Ba 5p": {"electrons_per_atom": 6.0, "centre_eV": -13.87, "lower_mark_eV": -13.9, "upper_mark_eV": -13.8}, "Ag 4d": {"electrons_per_atom": 9.8, "centre_eV": -5.0, "lower_mark_eV": -5.5, "upper_mark_eV": -4.5}, "In 5s": {"electrons_per_atom": 1.6, "centre_eV": -5.4, "lower_mark_eV": -7.0, "upper_mark_eV": -1.6}, "In 5p": {"electrons_per_atom": 2.8, "centre_eV": -1.89, "lower_mark_eV": -5.3, "upper_mark_eV": -0.2}}, "states_at_the_fermi_level_per_eV_per_atom": 0.7, "mean_states_per_eV_per_atom_in_ranges_from_the_fermi_level": {"−1.5 to 0 eV": 0.46, "−0.3 to 0 eV": 0.68, "0 to 0.3 eV": 0.58, "0 to 1.5 eV": 0.47}, "shares_at_the_fermi_level_percent": {"In 5p": 53, "Ba 5d": 27, "Ag 4d": 4, "In 5s": 3, "the rest": 13}, "states_at_the_fermi_level_per_eV_per_atom_of_its_element": {"Ba 5d": 0.93, "Ag 4d": 0.072, "In 5s": 0.059, "In 5p": 1.23}}, "ground_state": {"method": "r²SCAN", "program": "our DFT code", "energy_above_hull_meV_per_atom": 68, "magnetic_order": "none"}, "notes_on_the_results": {"notes": ["Within 1.5 eV of the Fermi level the density of states, per eV and atom and averaged over about 0.1 eV, is highest (0.75) at −0.05 eV. It stays above half of that from −1.08 to +1.23 eV. Within 1.5 eV of the Fermi level it is lowest (0.24) at the lower end of that range."]}, "run_times": {"this_property": ["Our DFT code, r²SCAN single point with density of states, 2 runs (10 atoms, 196 k-points, 1,176-point k-mesh for the density of states): 35 to 41 s each on 16 vCPUs (AMD EPYC).", "Of these, the runs added for the analysis of the shells (methods run: r²SCAN) used 11 vCPU-minutes.", "Of these, the runs added for the analysis of the Fermi level (methods run: r²SCAN) used 9.3 vCPU-minutes.", "A calculation may also rest on runs that weren't added for it."]}}